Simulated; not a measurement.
{"formula": "CaFe4As3", "space_group": "Pnma", "property": "electric field gradients and quadrupole couplings", "method": {"name": "r²SCAN", "program": "dft", "known_error": "In our tests on 74 crystals, none a known magnet or with a U, 83 quadrupole couplings lay typically 10% from the measured ones, but small ones can be far off, and in four salts with nearly degenerate d orbitals Fe's Mössbauer splittings were mostly 1.6 to 3 times too large."}, "notes": ["The gradients are for atoms at rest. Vzz is the tensor's principal value of largest size. A coupling is the size of eQVzz/h, for the isotope's tabulated quadrupole moment Q (Stone, IAEA, INDC(NDS)-0833, 2021). A site's number counts its element's sites in the structure's order.", "The gradients are those of the magnetic state, whose order, uneven filling of the orbitals or slight distortion can give a site a gradient or an asymmetry that the structure's symmetry forbids. Where it makes a site's atoms differ, the largest is given. An NQR line leaves out the hyperfine field of that order, which would split it.", "The remaining notes are on the crystal's structure and ground state.", "r²SCAN puts the magnetic metals Cr, Fe and Co too low in energy beside many of their compounds, so one that has been made can seem unstable, most of all where that element is among its competing phases.", "In square sheets of Fe in tetrahedra, r²SCAN gives moments that are too large, and often a gap. Real crystals with such sheets are mostly metals, with smaller moments or, as in FeSe and LiFeAs, no magnetic order.", "r²SCAN can give a metal moments that are too large, or that the real one lacks, and can choose the wrong order."], "caution": "Some of these results are doubtful; see the notes after them.", "structure": {"cell": {"a": 11.844, "b": 3.875, "c": 11.566}, "sites": [["Ca", "4c", 0.1538, 0.25, 0.0766], ["Fe", "4c", 0.1949, 0.25, 0.7927], ["Fe", "4c", 0.1781, 0.25, 0.383], ["Fe", "4c", 0.4368, 0.25, 0.9741], ["Fe", "4c", 0.4739, 0.25, 0.1884], ["As", "4c", 0.1422, 0.25, 0.5921], ["As", "4c", 0.3981, 0.25, 0.7639], ["As", "4c", 0.39, 0.25, 0.3837]], "relaxed_in": "r²SCAN", "starting_structure": "a measured one from the Crystallography Open Database"}, "values": {"sites": {"Ca": {"Vzz_1e21_V_per_m2": 1.26, "asymmetry": 0.88, "isotope": "43Ca", "quadrupole_coupling_size_MHz": 1.25, "highest_NQR_line_MHz": 0.245}, "Fe1": {"Vzz_1e21_V_per_m2": 3.38, "asymmetry": 0.02}, "Fe2": {"Vzz_1e21_V_per_m2": 3.48, "asymmetry": 0.13}, "Fe3": {"Vzz_1e21_V_per_m2": 4.66, "asymmetry": 0.26}, "Fe4": {"Vzz_1e21_V_per_m2": -1.24, "asymmetry": 0.97}, "As1": {"Vzz_1e21_V_per_m2": -5.25, "asymmetry": 0.35, "Vzz_axis": "along c (towards a neighbouring Fe)", "isotope": "75As", "quadrupole_coupling_size_MHz": 39.4, "highest_NQR_line_MHz": 20.1}, "As2": {"Vzz_1e21_V_per_m2": -5.93, "asymmetry": 0.56, "Vzz_axis": "at 66° to its shortest bond (to Fe)", "isotope": "75As", "quadrupole_coupling_size_MHz": 44.6, "highest_NQR_line_MHz": 23.5}, "As3": {"Vzz_1e21_V_per_m2": 5.78, "asymmetry": 0.54, "Vzz_axis": "at 73° to its shortest bond (to Fe)", "isotope": "75As", "quadrupole_coupling_size_MHz": 43.5, "highest_NQR_line_MHz": 22.8}}}, "ground_state": {"method": "r²SCAN", "program": "dft", "energy_above_hull_meV_per_atom": 5, "magnetic_order": "antiferromagnetic"}, "notes_on_the_results": {"notes": ["By Löwdin's projections, As1's p orbital along the axis of Vzz holds 1.40 electrons, and the two across it 1.35 each on average; As2's p orbital along the axis of Vzz holds 1.40 electrons, and the two across it 1.31 each on average; As3's p orbital along the axis of Vzz holds 1.33 electrons, and the two across it 1.40 each on average. These counts move charge from anions to cations, so they compare only between sites with like neighbours, and to about 0.03 electron. In our tests an imbalance of under 0.2 electron followed the gradient poorly.", "At Ca, Fe1, Fe2, Fe3 and Fe4, a coarser mesh of k-points may change the gradient by up to a quarter, or by 0.04 × 10²¹ V/m² where it is small.", "Where the asymmetry is near 1, Vzz's sign and axis say little."]}, "run_times": {"this_property": ["r²SCAN single point with electric field gradients, 2 runs (32 atoms, spin-polarised): 2.6 min (108 k-points) and 5.4 min (224 k-points) on 16 vCPUs (AMD EPYC).", "r²SCAN single point (32 atoms, 162 k-points, spin-polarised): 4.8 min on 16 vCPUs (AMD EPYC).", "Together these used 3.4 vCPU-hours."]}}